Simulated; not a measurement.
{"formula": "Mn3V(PO4)6", "space_group": "R3", "property": "magnetic moments under pressure", "method": {"name": "r²SCAN+U (U = 1.7 eV on Mn and 1 eV on V), from cells of slightly less and more volume with the shape and atoms relaxed, at 0 K", "program": "dft", "known_error": "In our tests of r²SCAN on three strongly magnetic metals, the net moment's fall with pressure was within 12% of the measured one in two of them, but three times too small in YFe₂, and in 29 crystals whose d ln m/d ln V was 1 or more, another meta-GGA found no magnetic order in half, and typically differed by a factor of two in the rest."}, "notes": ["The remaining notes are on the crystal's structure and ground state.", "r²SCAN+U can choose the wrong magnetic order, or give one to a crystal that really has none."], "caution": "Some of these results are doubtful; see the notes after them.", "structure": {"cell": {"a": 8.129, "c": 21.411}, "sites": [["Mn", "3a", 0, 0, 0], ["Mn", "3a", 0, 0, 0.2139], ["Mn", "3a", 0, 0, 0.5069], ["V", "3a", 0, 0, 0.7212], ["P", "9b", 0.0015, 0.2858, 0.6087], ["P", "9b", 0.0026, 0.7211, 0.1108], ["O", "9b", 0.0065, 0.8135, 0.0487], ["O", "9b", 0.0284, 0.1959, 0.9474], ["O", "9b", 0.0822, 0.2172, 0.5562], ["O", "9b", 0.0884, 0.2207, 0.2639], ["O", "9b", 0.1478, 0.4798, 0.3366], ["O", "9b", 0.1599, 0.6857, 0.437], ["O", "9b", 0.1985, 0.7473, 0.8304], ["O", "9b", 0.2016, 0.7549, 0.1229]], "relaxed_in": "r²SCAN+U (U = 1.7 eV on Mn and 1 eV on V)", "starting_structure": "a calculated one from the Alexandria database"}, "values": {"log_moment_slope_with_log_volume": 0.23, "hydrostatic_bulk_modulus_GPa": 72.1}, "ground_state": {"method": "r²SCAN+U", "program": "dft", "energy_above_hull_meV_per_atom": 56, "magnetic_order": "ferrimagnetic", "kind_of_order_is_decided_in_this_method": false}, "notes_on_the_results": {"notes": ["With 2% less and more volume (steps of 0.02 in ln V), and the shape and atoms relaxed, in the same magnetic order, the pressure changes by +1.50 and −1.39 GPa, which is a bulk modulus of 72.1 GPa. Each 1% of volume changes a by 0.31% and c by 0.38%.", "The integral of the spin density's size, which is 0.31 μB per atom, changes by −0.44% when squeezed and by +0.47% when stretched, so d ln m/d ln V is 0.23. The net moment doesn't change.", "Its elastic constants didn't settle whether the structure is mechanically stable, and these results are for it with its symmetry kept.", "The remaining notes are on the crystal's structure and ground state.", "The magnetic order is undecided, since the lowest states are too close to rank with confidence.", "The ground state's Fermi level lies less than 0.1 eV below a gap of about 1.8 eV, with 1 hole between them for every 34 atoms. A functional without exact exchange, or a high symmetry, can spread out a carrier that the real crystal traps.", "The crystal comes out as a metal with its U, which suits insulators: a U favours moments, and an order of charges or orbitals that would open a gap can be missed."]}, "run_times": {"this_property": ["r²SCAN+U relaxation in a fixed cell, 11 runs (34 atoms, 6×6×6 k-mesh, spin-polarised): from 3.3 min (1 step) to 12 min (10 steps) on 16 vCPUs (AMD EPYC), summing to 1.8 h."]}}